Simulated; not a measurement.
{"material": "amorphous SiO₂/largely crystalline HfO₂ with an oxide layer of 50% Dy and 50% Ra, at 3.6×10¹⁴ cations/cm²", "family": "thinner and thicker dipole layers between amorphous silica and largely crystalline hafnia", "design": {"dopant": "Ra", "codopant": "Dy", "share": 50, "cations": 4}, "added_cations_1e14_per_cm2": {"Dy": 1.81, "Ra": 1.81}, "method": "Learned potentials made this structure. NEP89 quenched the two films, and PET-MAD relaxed them, and then, with every mass set to 25 u, melted the middle of the stack at 5000 K, held it at 3200 K for 4.5 ps, cooled it to 1400 K in 9 ps and then to 100 K, and relaxed it. r²SCAN in our DFT code at 500 eV (PAW, Γ point, dipole correction) then relaxed it for up to 12 steps, towards 0.12 eV/Å. Atoms tagged 0 stayed where the potentials put them, and those tagged 2 moved as one body. The undoped stacks' and crystalline oxides' values were calculated beforehand in our DFT code, with the same PAW files. A threshold shift is the vacuum step of a blank, which is the same stack with a layer of HfO₂, less this stack's. The learned potential is poor for open 4f shells, so it melted Y in place of Dy, and only the DFT relaxation tells the two apart. There Dy is trivalent, with its 4f electrons held in the core, so their levels are left out of the gap. The blank's layer has as many cations as this one. What HSE06 adds to the blank is taken from a blank with eight. No cell was tested for whether bonds still join the silica to the hafnia.", "check_against_measurements": "At this dose the method failed its check. With La, Al and Y, mean shifts from the blank were 0.165 V off, where predicting no shift gives 0.166, though the three came out in the measured order. From the stack with no layer, which wasn't the check's zero, they were 0.05 V off. The measured values were interpolated or scaled from other doses, and the other elements and quantities are unchecked at this one. Measured with Dy alone, in other stacks: about −0.25 V from a 1 nm cap, of which an unknown share reached the interface (Van Elshocht et al., Journal of Vacuum Science and Technology B 27, 209, 2009). No measured shift was compared for Ra.", "limits": "There is no silicon channel, gate metal or fixed charge, and the layer was put at the interface by hand. The potentials have no explicit long-range electrostatics. PET-MAD's energies favour large dipoles more than r²SCAN's do, so it probably exaggerates differences between layers. The slab's free faces can set its gap. The melt's height is fixed by an assumed volume for each oxide, which the added thickness mostly repeats.", "note": "This is one small glass. Its step scatters from glass to glass by 0.6 to 1.2 V, depending on the layer, so only the mean of many is a prediction. A state's shares are as our DFT code divides it among the atoms, and another division would give other shares.", "caution": "Some of these results are doubtful; see the notes after them.", "zero_of_the_shifts": "The blank only adds HfO₂ to HfO₂, which should shift nothing, yet its vacuum step lies 0.21 ± 0.05 V from that of the stack with no layer, for an unknown cause. So the zero of these shifts is unsure by about that much, and those from the blank were mostly more negative than the measured ones.", "threshold_shift_of_all_cells_V": {"mean": -0.518, "standard_error": 0.079, "cells": 128, "mean_from_the_stack_with_no_layer": -0.305}, "r2SCAN": {"vacuum_step_hafnia_less_silica_eV": -0.956, "slab_gap_eV": 4.392, "highest_filled_state_shares": {"Si": 0.0, "O": 0.95, "Hf": 0.05, "Ra": 0.0, "Dy": 0.0}, "lowest_empty_state_shares": {"Si": 0.0, "O": 0.41, "Hf": 0.59, "Ra": 0.0, "Dy": 0.0}, "threshold_shift_V": -0.111, "largest_force_left_eV_per_angstrom": 0.084, "dopants": {"Dy": {"effective_coordination_number": 5.0, "oxygen_bond_angstrom": 2.239, "share_of_its_oxygens_on_Si": 0.4, "share_of_its_oxygens_on_Hf": 0.7}, "Ra": {"effective_coordination_number": 7.03, "oxygen_bond_angstrom": 2.813, "share_of_its_oxygens_on_Si": 0.29, "share_of_its_oxygens_on_Hf": 0.79}}, "Si_O_Si_bridges": 45, "oxygens_on_one_Si": 6, "O_O_bonds": 0}, "structure_from_the_learned_potentials": {"cell_angstrom": [10.5, 10.5, 28.0], "elements": "Si Si Si O O Si O Si O O O O O Si O Si O Si O O O Si O O Si O O O O O Si Si Si O Si Si O Si O O O O Si O Si O O O O O Si Si O O O Si Si O O O Si O O Si O O O O O O O O Hf O O O Hf O O O O O O O O O O O Hf Hf O O O O Hf O Hf Hf Hf Hf Hf O O O O Hf O Hf O Hf Hf O O O O Hf O O Hf O Hf Hf Hf O O Hf Hf O Hf Hf O O O O Hf O O O O O O O O O O O O Ra Dy O O Dy Ra", "tags": "100000100111101010100010000011111100110000011010001111111110111101101000122212212212222111111221112121211212122211211122211221112212212111221221111111111", "positions_angstrom": [[3.551, 6.312, 13.509], [4.351, 6.326, 8.757], [2.448, 8.462, 7.908], [2.838, 4.144, 6.068], [7.627, 9.33, 5.21], [5.653, 1.527, 7.657], [5.279, 0.608, 8.936], [7.677, 0.293, 5.904], [6.146, 0.677, 6.338], [2.178, 7.06, 13.891], [1.724, 3.601, 14.906], [4.168, 6.046, 10.346], [4.535, 7.301, 12.705], [7.079, 5.138, 6.01], [8.033, 10.167, 11.411], [1.261, 4.443, 6.318], [1.878, 4.987, 10.268], [0.442, 7.311, 6.259], [4.407, 8.95, 10.522], [1.574, 8.473, 6.524], [0.241, 3.421, 5.516], [9.214, 2.897, 5.833], [8.491, 5.153, 11.938], [8.537, 1.519, 5.174], [8.112, 7.9, 5.84], [5.745, 7.101, 8.598], [7.882, 7.853, 7.461], [10.353, 6.924, 7.709], [10.083, 3.947, 10.334], [0.068, 0.23, 11.55], [10.456, 7.765, 9.21], [9.351, 10.395, 10.505], [8.633, 6.642, 11.288], [10.11, 6.915, 10.579], [7.291, 6.694, 8.45], [4.309, 4.074, 6.746], [5.822, 9.4, 12.592], [7.451, 9.296, 12.636], [3.362, 9.729, 8.256], [4.557, 2.524, 7.059], [8.149, 4.062, 5.449], [8.451, 0.153, 7.322], [8.473, 1.536, 8.191], [9.609, 9.146, 9.498], [4.111, 10.226, 9.572], [7.405, 5.312, 7.602], [1.485, 8.28, 9.211], [3.285, 7.091, 7.822], [7.002, 2.208, 8.26], [9.685, 7.836, 5.406], [4.366, 8.839, 12.149], [9.822, 4.156, 11.952], [7.741, 6.659, 9.959], [3.311, 4.986, 12.567], [1.618, 2.471, 9.527], [0.436, 1.432, 12.596], [2.635, 2.115, 10.728], [9.098, 1.218, 9.63], [1.856, 2.141, 12.152], [4.376, 4.826, 8.181], [3.313, 4.828, 10.944], [4.213, 5.659, 14.805], [3.792, 3.272, 10.807], [0.93, 3.948, 9.454], [0.984, 4.418, 7.937], [3.242, 0.674, 10.524], [3.091, 9.442, 12.9], [9.368, 2.627, 7.431], [7.673, 9.93, 14.112], [7.318, 6.586, 5.276], [1.026, 5.926, 5.68], [5.529, 4.662, 5.821], [1.477, 1.853, 15.697], [3.907, 6.396, 21.004], [6.394, 1.15, 22.763], [3.907, 9.895, 21.005], [6.867, 3.108, 18.766], [6.437, 6.396, 20.806], [1.19, 6.392, 20.827], [2.482, 1.661, 17.732], [6.394, 4.647, 22.76], [3.595, 1.142, 22.824], [5.089, 1.062, 19.044], [8.834, 8.144, 22.826], [1.149, 4.642, 22.783], [6.394, 8.152, 22.756], [9.164, 2.889, 21.012], [5.766, 0.044, 16.658], [9.783, 8.188, 16.958], [6.61, 10.135, 18.638], [5.25, 4.558, 19.148], [10.471, 4.542, 19.242], [8.318, 9.685, 17.575], [6.436, 9.903, 20.802], [2.446, 6.393, 22.407], [7.9, 4.703, 18.664], [1.084, 6.132, 18.649], [1.688, 9.097, 14.412], [10.282, 1.141, 21.306], [9.438, 0.924, 17.537], [7.687, 9.894, 22.391], [0.122, 7.991, 18.894], [1.191, 9.894, 20.826], [2.833, 6.837, 17.86], [8.641, 1.624, 15.843], [2.446, 2.892, 22.406], [0.035, 8.03, 15.023], [10.279, 4.641, 21.309], [5.657, 6.198, 17.138], [7.687, 6.394, 22.393], [2.446, 9.893, 22.407], [9.163, 9.892, 21.01], [8.085, 7.221, 17.247], [0.336, 10.162, 16.752], [6.439, 2.892, 20.804], [1.149, 2.91, 18.766], [3.984, 3.617, 16.514], [5.887, 2.298, 14.168], [7.687, 2.89, 22.392], [3.594, 8.143, 22.823], [5.025, 4.646, 21.287], [4.014, 5.207, 17.656], [6.92, 6.426, 18.592], [1.191, 2.887, 20.824], [3.91, 2.894, 21.008], [6.948, 1.071, 15.19], [4.425, 1.708, 17.075], [5.771, 8.302, 19.003], [5.024, 8.147, 21.285], [5.026, 1.145, 21.286], [3.419, 1.406, 15.311], [1.15, 8.145, 22.784], [8.833, 4.64, 22.824], [0.79, 0.704, 14.04], [10.28, 8.143, 21.309], [6.261, 2.575, 16.968], [0.065, 1.209, 19.237], [2.916, 9.084, 15.81], [1.15, 1.145, 22.783], [8.836, 1.14, 22.825], [0.16, 2.628, 17.036], [9.164, 6.393, 21.014], [3.593, 4.645, 22.821], [2.444, 4.462, 18.714], [8.075, 7.77, 12.361], [9.788, 2.604, 12.574], [7.848, 1.329, 18.873], [2.445, 9.476, 18.43], [4.02, 3.391, 14.317], [0.298, 5.007, 12.865], [0.171, 6.233, 16.896], [0.686, 5.693, 14.804], [5.47, 8.118, 15.501]]}, "structure_after_r2SCAN": {"cell_angstrom": [10.5, 10.5, 28.0], "elements": "Si Si Si O O Si O Si O O O O O Si O Si O Si O O O Si O O Si O O O O O Si Si Si O Si Si O Si O O O O Si O Si O O O O O Si Si O O O Si Si O O O Si O O Si O O O O O O O O Hf O O O Hf O O O O O O O O O O O Hf Hf O O O O Hf O Hf Hf Hf Hf Hf O O O O Hf O Hf O Hf Hf O O O O Hf O O Hf O Hf Hf Hf O O Hf Hf O Hf Hf O O O O Hf O O O O O O O O O O O O Ra Dy O O Dy Ra", "tags": "100000100111101010100010000011111100110000011010001111111110111101101000122212212212222111111221112121211212122211211122211221112212212111221221111111111", "positions_angstrom": [[3.931, 6.201, 13.481], [4.351, 6.326, 8.757], [2.448, 8.462, 7.908], [2.838, 4.144, 6.068], [7.627, 9.33, 5.21], [5.653, 1.527, 7.657], [5.318, 0.57, 8.907], [7.677, 0.293, 5.904], [6.146, 0.677, 6.338], [2.527, 6.888, 13.83], [2.328, 3.469, 14.786], [4.174, 6.043, 10.336], [4.864, 7.223, 12.657], [7.079, 5.138, 6.01], [8.133, 10.11, 11.325], [1.261, 4.443, 6.318], [1.965, 4.861, 10.316], [0.442, 7.311, 6.259], [4.608, 8.913, 10.485], [1.574, 8.473, 6.524], [0.241, 3.421, 5.516], [9.214, 2.897, 5.833], [8.612, 5.045, 11.907], [8.537, 1.519, 5.174], [8.112, 7.9, 5.84], [5.745, 7.101, 8.598], [7.882, 7.853, 7.461], [10.353, 6.924, 7.709], [10.187, 3.807, 10.333], [0.185, 0.172, 11.486], [10.498, 7.73, 9.204], [9.455, 10.376, 10.452], [8.71, 6.534, 11.254], [10.168, 6.839, 10.536], [7.291, 6.694, 8.45], [4.309, 4.074, 6.746], [6.009, 9.391, 12.612], [7.634, 9.233, 12.566], [3.362, 9.729, 8.256], [4.557, 2.524, 7.059], [8.149, 4.062, 5.449], [8.451, 0.153, 7.322], [8.473, 1.536, 8.191], [9.675, 9.119, 9.448], [4.181, 10.164, 9.564], [7.405, 5.312, 7.602], [1.527, 8.236, 9.223], [3.285, 7.091, 7.822], [7.002, 2.208, 8.26], [9.685, 7.836, 5.406], [4.595, 8.758, 12.12], [9.927, 4.018, 11.955], [7.779, 6.58, 9.943], [3.658, 4.866, 12.542], [1.762, 2.415, 9.378], [0.606, 1.348, 12.548], [2.742, 2.069, 10.62], [9.156, 1.204, 9.598], [1.908, 2.173, 11.994], [4.376, 4.826, 8.181], [3.437, 4.742, 10.931], [4.658, 5.558, 14.751], [3.931, 3.199, 10.692], [1.018, 3.87, 9.437], [0.984, 4.418, 7.937], [3.313, 0.601, 10.52], [3.263, 9.31, 12.787], [9.368, 2.627, 7.431], [8.037, 9.797, 14.02], [7.318, 6.586, 5.276], [1.026, 5.926, 5.68], [5.529, 4.662, 5.821], [2.089, 1.701, 15.534], [4.744, 6.235, 20.873], [7.231, 0.989, 22.632], [4.744, 9.734, 20.875], [7.561, 2.909, 18.608], [7.273, 6.235, 20.676], [2.026, 6.231, 20.697], [3.196, 1.529, 17.553], [7.23, 4.486, 22.63], [4.431, 0.981, 22.693], [5.858, 0.951, 18.896], [9.67, 7.983, 22.696], [1.985, 4.482, 22.653], [7.231, 7.991, 22.626], [10.0, 2.728, 20.881], [6.44, -0.125, 16.527], [10.496, 8.0, 16.941], [7.332, 9.962, 18.482], [6.004, 4.432, 18.984], [11.277, 4.403, 19.126], [9.066, 9.504, 17.499], [7.272, 9.742, 20.672], [3.282, 6.232, 22.276], [8.637, 4.466, 18.512], [1.924, 5.987, 18.549], [2.075, 8.954, 14.439], [11.118, 0.98, 21.176], [10.173, 0.75, 17.41], [8.523, 9.733, 22.26], [0.947, 7.844, 18.83], [2.027, 9.733, 20.695], [3.652, 6.702, 17.759], [9.387, 1.398, 15.688], [3.282, 2.73, 22.276], [0.453, 7.812, 14.972], [11.115, 4.48, 21.178], [6.45, 5.985, 16.939], [8.523, 6.233, 22.263], [3.282, 9.732, 22.277], [10.0, 9.731, 20.879], [8.854, 7.018, 17.254], [1.071, 10.012, 16.503], [7.275, 2.731, 20.673], [1.892, 2.758, 18.626], [4.768, 3.435, 16.314], [6.522, 2.228, 14.066], [8.523, 2.729, 22.262], [4.43, 7.982, 22.692], [5.862, 4.484, 21.157], [4.77, 5.068, 17.425], [7.623, 6.182, 18.474], [2.027, 2.726, 20.694], [4.746, 2.733, 20.877], [7.603, 1.029, 15.112], [5.097, 1.533, 16.871], [6.516, 8.13, 18.878], [5.861, 7.986, 21.154], [5.863, 0.984, 21.156], [4.022, 1.279, 15.106], [1.986, 7.984, 22.653], [9.669, 4.479, 22.694], [1.171, 0.649, 13.927], [11.116, 7.982, 21.178], [6.994, 2.36, 16.792], [0.856, 1.024, 19.089], [3.487, 8.855, 15.644], [1.987, 0.984, 22.653], [9.673, 0.979, 22.695], [0.841, 2.485, 16.93], [10.0, 6.232, 20.884], [4.429, 4.484, 22.691], [3.221, 4.277, 18.485], [8.175, 7.678, 12.309], [9.886, 2.462, 12.582], [8.592, 1.163, 18.715], [3.231, 9.37, 18.325], [4.63, 3.271, 14.166], [0.428, 4.832, 12.87], [0.953, 6.085, 16.841], [1.137, 5.467, 14.747], [6.121, 7.956, 15.352]]}, "notes_on_the_results": {"known_limit": "Where our DFT code holds a lanthanide's 4f shell in the core, it uses pslibrary's PAW files with an added f projector. That projector was set by agreement with VASP, so a repeat in VASP isn't wholly independent. "}, "run_times": ["melt and quench of 2 cells with the learned potential PET-MAD, 64 runs (153 atoms): 2,595 to 5,361 s each on 4 vCPUs (AMD EPYC, Intel Xeon).", "r²SCAN relaxation in our DFT code, 128 runs (153 atoms): 208 to 2,687 s each on 16 vCPUs (AMD EPYC, Intel Xeon).", "HSE06 single point in our DFT code, 4 runs (153 atoms): 413 to 945 s each on 16 vCPUs (AMD EPYC, Intel Xeon)."]}